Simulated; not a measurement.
{"formula": "YOF", "space_group": "F-43m", "property": "electronic permittivity and Born charges", "method": {"name": "HSE06 perturbation theory, with the ions held, on the structure from r²SCAN", "program": "dft", "known_error": "In our tests of HSE06 on 19 crystals without moments, the electronic permittivity was typically 2% from the measured one, and at worst 35% too low."}, "notes": ["The indices and the reflectance, at normal incidence, hold well below the gap and above the vibrations, and the polarisability is by Clausius and Mossotti's relation.", "The structure's stability wasn't tested in HSE06.", "The remaining notes are on the crystal's structure and ground state.", "The gap in r²SCAN is typically 20 to 30% too narrow, by our tests."], "structure": {"cell": {"a": 5.382}, "sites": [["Y", "4a", 0, 0, 0], ["O", "4c", 0.25, 0.25, 0.25], ["F", "4d", 0.75, 0.75, 0.75]], "relaxed_in": "r²SCAN", "starting_structure": "a calculated one from the Materials Project"}, "values": {"electronic_permittivity": 3.18, "refractive_index": 1.78, "principal_refractive_indices": [1.783, 1.783, 1.783], "birefringence": 0.0, "reflectance_below_the_gap": 0.079, "electronic_polarisability_Å3_per_formula_unit": 3.92, "electronic_permittivity_tensor": [[3.18, 0, 0], [0, 3.18, 0], [0, 0, 3.18]], "born_charges_e": [{"site": "Y", "mean": 3.75}, {"site": "O", "mean": -2.27}, {"site": "F", "mean": -1.48}]}, "measured": ["Measured on YOF (orthorhombic): refractive index 1.76 (at 589 nm)."], "ground_state": {"method": "r²SCAN", "program": "dft", "energy_above_hull_meV_per_atom": 47, "magnetic_order": "none"}, "notes_on_the_results": {"notes": ["The remaining notes are on the crystal's structure and ground state.", "The crystal lies 47 meV per atom above another structure of this formula, a measured one (COD 2106385) in space group R-3m."]}, "run_times": {"this_property": ["HSE06 single point (3 atoms, 4×4×4 k-mesh): 7 s on 16 vCPUs (AMD EPYC).", "HSE06 DFPT permittivity and Born charges with their ground state (3 atoms, 4×4×4 k-mesh, 4×4×4 k-mesh for the field's response in a reduced basis, 8×8×8 k-mesh for the sum of the electric susceptibility, 4×4×4 k-mesh for the exact exchange in that response): 36 s on 16 vCPUs (AMD EPYC).", "Together these used 11 vCPU-minutes."]}}